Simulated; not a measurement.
{"formula": "Ba3Bi2", "space_group": "I-42d", "property": "band gap under pressure", "method": {"name": "r²SCAN+rVV10, from cells of slightly less and more volume with the shape and atoms relaxed, at 0 K", "program": "dft", "known_error": "In our tests of r²SCAN on nine mostly stiff crystals without moments, the gap's dE/d ln V was on average 1.0 eV from the measured one and its dE/dP 7 meV per GPa, though a soft crystal's error per GPa can be many times that."}, "notes": ["The remaining notes are on the crystal's structure and ground state.", "The ground state's band edges weren't searched for again with spin–orbit coupling, so its gap with that may be too wide. The ground state's two gaps alone don't show whether spin–orbit coupling has inverted the bands.", "Without spin–orbit coupling, the gap in r²SCAN+rVV10 of a compound of Pb, Bi or Po can be far wider than the real one, as it is in PbTe and Bi₂Te₃."], "caution": "Some of these results are doubtful; see the notes after them.", "values": {"gap_slope_with_pressure_meV_per_GPa": -69.2, "gap_slope_with_log_volume_eV": 1.64, "least_direct_gap_slope_with_log_volume_eV": null, "hydrostatic_bulk_modulus_GPa": 23.7}, "structure": {"cell": {"a": 10.65, "c": 31.948}, "sites": [["Ba", "16e", 0.0685, 0.1814, 0.0663], ["Ba", "16e", 0.0727, 0.1868, 0.3921], ["Ba", "16e", 0.0833, 0.1592, 0.7326], ["Bi", "8c", 0, 0, 0.1654], ["Bi", "8d", 0.3795, 0.25, 0.125], ["Bi", "16e", 0.1405, 0.243, 0.2885]], "relaxed_in": "r²SCAN+rVV10", "starting_structure": "a guess, made by putting other elements into another crystal's structure, and relaxing or resizing it with learned potentials"}, "ground_state": {"method": "r²SCAN+rVV10", "program": "dft", "energy_above_hull_meV_per_atom": 0, "band_gap_eV": 0.13, "band_gap_with_spin_orbit_eV": 0.08, "magnetic_order": "none"}, "notes_on_the_results": {"notes": ["With 1% less and more volume (steps of 0.01 in ln V), and the shape and atoms relaxed, the pressure changes by +0.24 and −0.23 GPa, which is a bulk modulus of 23.7 GPa. Each 1% of volume changes a by 0.34% and c by 0.31%.", "The r²SCAN+rVV10 gap changes by −16 meV when squeezed and by +17 meV when stretched, so dE/d ln V is 1.64 eV and dE/dP is −69.2 meV per GPa.", "The least direct gap is given no slope, since the cell folds the bands of a smaller one.", "Spin–orbit coupling may invert the bands, and these values, which leave it out, could then be far off."]}, "run_times": {"this_property": ["r²SCAN+rVV10 relaxation in a fixed cell, 5 runs (40 atoms, 32 k-points): from 36 s (1 step) to 1.7 min (4 steps) on 16 vCPUs (Intel Xeon), summing to 5.7 min.", "r²SCAN+rVV10 single point with band energies, 3 runs (40 atoms, 16 k-points, bands at 31 k-points): 1.7 to 2.0 min each on 16 vCPUs (Intel Xeon), summing to 5.6 min.", "Together these used 3.0 vCPU-hours."]}}